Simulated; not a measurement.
{"formula": "Ti2RuPd", "space_group": "P4/mmm", "property": "plasma frequency and Fermi velocity", "method": {"name": "r²SCAN", "program": "The DFT code and BoltzTraP2 26.3.1", "known_error": "In our tests on 28 metals, its plasma frequencies missed the measured ones by 13% in the median and were mostly too high, most of all in the magnets Fe and FeSn, at 1.7 and 2.6 times the measured."}, "notes": ["BoltzTraP2 interpolated the bands from 726 irreducible k-points. The sums over the Fermi surface are at 300 K, without spin–orbit coupling. The plasma frequency is Drude's, unscreened. All electrons are taken to have one mean free path λ, which isn't calculated. Correlations that make electrons heavier are left out."], "structure": {"cell": {"a": 3.084, "c": 6.315}, "sites": [["Ti", "2g", 0, 0, 0.2375], ["Ru", "1c", 0.5, 0.5, 0], ["Pd", "1d", 0.5, 0.5, 0.5]], "relaxed_in": "r²SCAN", "starting_structure": "a calculated one from the Alexandria database"}, "values": {"plasma_frequency_eV": 4.92, "rms_fermi_velocity_1e5_m_per_s": 3.79, "resistivity_times_mean_free_path_1e-16_ohm_m2": 8.24, "lowest_plasma_frequency_eV": 4.74, "highest_plasma_frequency_eV": 5.25, "resistivity_times_mean_free_path_along_best_axis_1e-16_ohm_m2": 7.33, "resistivity_times_mean_free_path_along_worst_axis_1e-16_ohm_m2": 8.78}, "ground_state": {"method": "r²SCAN", "program": "dft", "energy_above_hull_meV_per_atom": 62, "magnetic_order": "none"}, "notes_on_the_results": {"notes": ["The plasma frequency is 4.74 eV in the ab plane and 5.25 along c, with a root mean square of 4.92. On their own k-mesh, these sums have 0.97 states per eV and atom at the Fermi level.", "The resistivity times λ is 8.78 × 10⁻¹⁶ Ω m² in the ab plane and 7.33 along c, with a harmonic mean of 8.24."]}, "run_times": {"this_property": ["r²SCAN single point with band energies, 5 runs (4 atoms, 810 k-points): from 8 s (bands at 320 k-points) to 14 s (bands at 726 k-points) on 4 vCPUs (AMD EPYC), summing to 54 s.", "BoltzTraP2, band interpolation and Boltzmann transport, 3 runs (4 atoms, 5 bands): from 6 s (126 irreducible k-points) to 8 s (726 irreducible k-points) on 4 vCPUs (Intel Xeon), summing to 21 s.", "Together these used 5.0 vCPU-minutes."]}}